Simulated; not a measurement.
{"formula": "CdSiP2", "space_group": "I-42d", "property": "Bader charges", "method": {"name": "r²SCAN, with Bader's analysis of the density", "program": "our DFT code", "known_error": "In our tests on over 100 crystals, our DFT code's and VASP's mean charges of an element differed by 0.01 e in the median, and by about 0.3 e at most, in perchlorates, where our DFT code's match a calculation with all the electrons."}, "notes": ["A Bader charge is not an oxidation state: in a salt it's usually smaller, and in an alloy it also counts how the atoms share the space.", "Our own script averages the atoms' charges, and gives any maximum of the density on a bond between two like atoms of a non-metal or metalloid to those atoms.", "The remaining notes are on the crystal's structure and ground state.", "The gap in r²SCAN is typically 20 to 30% too narrow, by our tests."], "structure": {"cell": {"a": 5.696, "c": 10.476}, "sites": [["Cd", "4a", 0, 0, 0], ["Si", "4b", 0, 0, 0.5], ["P", "8d", 0.2963, 0.25, 0.125]], "relaxed_in": "r²SCAN", "starting_structure": "a calculated one from the Open Quantum Materials Database"}, "values": {"mean_charges_e": {"Cd": 0.66, "Si": 2.13, "P": -1.39}, "mean_basin_volumes_Å3": {"Cd": 20.7, "Si": 8.8, "P": 27.7}}, "ground_state": {"method": "r²SCAN", "program": "our DFT code", "energy_above_hull_meV_per_atom": 0, "magnetic_order": "none"}, "run_times": {"this_property": ["Our DFT code, r²SCAN single point with Bader charges (8 atoms, 245 k-points): 13 s on 4 vCPUs (AMD EPYC)."]}}